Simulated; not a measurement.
{"formula": "Tl2SnS3", "space_group": "P-1", "property": "relaxed structure and formation energy", "method": {"name": "r²SCAN+rVV10", "program": "our DFT code"}, "notes": ["A learned potential took the relaxation's first steps, and DFT finished it. No distortion of lower symmetry was looked for, except any that an order of spins or orbitals brings, so the crystal may be unstable against one.", "The values with spin–orbit coupling rest on a further run, with no atom moved. All the others leave it out. In our tests on six compounds, our DFT code and VASP differed by 0.01 eV per atom on average in the coupling's effect on the formation energy.", "The hull is built from a list of measured and predicted phases of these elements, in the same method. Most of those were relaxed by a learned potential and then loosely by DFT, which in a few left the potential's cell as it was.", "Without spin–orbit coupling, which lowers free atoms of Tl, Pb, Bi and Po, the cohesive energy is too high.", "A label such as Tl1 counts that element's sites, in the structure's order.", "The formation energy is relative to hcp Tl, grey Sn and orthorhombic S₈.", "The gap in r²SCAN+rVV10 is typically 20 to 30% too narrow, by our tests.", "With spin–orbit coupling a gap in r²SCAN+rVV10 is usually too narrow, so it needn't be nearer the real one than the gap without."], "caution": "Some of these results are doubtful; see the notes after them.", "values": {"formation_energy_eV_per_atom": -0.474, "energy_above_hull_meV_per_atom": 45, "cohesive_energy_eV_per_atom": 3.37, "band_gap_eV": 1.86, "gap_is_direct": false, "least_direct_gap_eV": 1.87, "density_g_per_cm3": 6.06, "volume_Å3_per_atom": 28.49, "magnetic_order": "none", "formation_energy_with_spin_orbit_eV_per_atom": -0.421, "band_gap_with_spin_orbit_eV": 1.75, "least_direct_gap_with_spin_orbit_eV": 1.77, "dimensions_of_bonding": 3, "is_polar": false, "nearest_neighbours_Å": {"Sn–S": 2.35, "Tl–S": 3.01}, "neighbours": {"Tl1": "6 S at 3.01 to 3.54 Å [1 more S at 3.86 Å]", "Tl2": "7 S at 3.06 to 3.58 Å", "Sn": "4 S at 2.35 to 2.47 Å [SnS₄ tetrahedron, angles 94 to 119°]", "S1": "2 Sn at 2.45 and 2.47 Å (86° apart) and 4 Tl at 3.44 to 3.51 Å", "S2": "1 Sn at 2.35 Å and 5 Tl at 3.18 to 3.58 Å", "S3": "1 Sn at 2.36 Å and 4 Tl (3 at 3.01 to 3.09 and 1 at 3.54 Å)"}, "shortest_distances_of_other_pairs_Å": {"Sn–Sn": 3.34, "Tl–Sn": 3.65, "Tl–Tl": 3.93}, "lowest_mixture_of_other_formulas": [{"formula": "Tl4SnS4", "space_group": "P2_1/c", "share_of_atoms": 0.5, "formation_energy_eV_per_atom": -0.499, "structure_is_from": "the Materials Project"}, {"formula": "Tl2Sn2S5", "space_group": "C2/c", "share_of_atoms": 0.5, "formation_energy_eV_per_atom": -0.51, "structure_is_from": "the Materials Project"}], "energy_above_that_mixture_meV_per_atom": 30}, "measured": ["Measured on Tl2SnS3 (C2/m): band gap 1.44 eV (indirect).", "Measured on Tl2SnS3 (monoclinic, C2/m): band gap 1.44 eV.", "Measured on Tl2SnS3 (monoclinic, C2/m): density 6.27 g/cm³.", "Measured on Tl2SnS3 (monoclinic, C2/m): density 6.34 g/cm³.", "Measured on Tl2SnS3 (C2/m): volume 27.15 Å³/atom (diffraction)."], "structure": {"cell": {"a": 6.786, "b": 7.139, "c": 8.304, "alpha": 90.95, "beta": 71.98, "gamma": 65.09}, "sites": [["Tl", "2i", 0.1076, 0.0422, 0.1856], ["Tl", "2i", 0.2545, 0.302, 0.6215], ["Sn", "2i", 0.4263, 0.4431, 0.1975], ["S", "2i", 0.218, 0.5549, -0.0068], ["S", "2i", 0.2393, 0.715, 0.4361], ["S", "2i", 0.4979, 0.0991, 0.2427]], "relaxed_in": "r²SCAN+rVV10", "before_relaxation": {"source": "a guess, made by putting other elements into another crystal's structure, and relaxing or resizing it with learned potentials", "space_group": "P-1", "cell": {"a": 6.99, "b": 7.156, "c": 8.569, "alpha": 89.63, "beta": 69.08, "gamma": 65.81}, "sites": [["Tl", "2i", 0.1121, 0.0474, 0.194], ["Tl", "2i", 0.275, 0.3031, 0.6234], ["Sn", "2i", 0.4228, 0.4447, 0.196], ["S", "2i", 0.2211, 0.5574, 0.0037], ["S", "2i", 0.2464, 0.7117, 0.431], ["S", "2i", 0.4926, 0.104, 0.2478]]}}, "notes_on_the_results": {"notes": ["Through its 6 S, Tl1 shares edges with 8 Tl and 2 Sn, and corners with 4 Tl (Tl–S–Tl 109 to 160°) and 4 Sn. Through its 7 S, Tl2 shares edges with 9 Tl and 3 Sn, and corners with 6 Tl and 3 Sn. Through its 4 S, Sn shares edges with 5 Tl and 1 Sn, and corners with 7 Tl.", "The crystal lies 45 meV per atom above another structure of this formula, one from our own calculations in space group Pnma. That structure has a formation energy of −0.519 eV per atom and 26.1 Å³ per atom, and is listed with 24 atoms in its primitive cell. On its own mesh of k-points, that structure's gap is 1.2 eV in r²SCAN+rVV10.", "Another structure of this formula, a measured one (COD 1540278) in space group C2/m, lies 27 meV per atom below the crystal.", "No moments survive from a start with parallel spins.", "The band gap is indirect, from a point near k = (0.56, 0.23, −0.02) to a point near k = (0.61, 0.31, 0.05). At their nearest, the two edges' k-points lie 0.09 Å⁻¹ apart. The least direct gap lies at a point near k = (0.61, 0.31, 0.05). Here k is in the reciprocal axes of the conventional cell."], "on_the_method": {"known_error": "On compounds with a large volume per atom in our tests, it missed measured formation enthalpies by 0.06 eV per atom and volumes by 1.7% on average. Its competing phases and elements may have used any of our builds. Put on one zero, their energies agreed within 0.13 meV per atom in nine of ten, but about one magnetic run in fifty ended in another state."}}, "run_times": {"relaxation_and_ground_state": ["The learned potential PET-MAD, first guess at the structure, which DFT may not use (12 atoms): 17 s on 4 vCPUs (AMD EPYC).", "Our DFT code, r²SCAN+rVV10 single point (12 atoms, 36 k-points, spin-polarised): 14 s on 16 vCPUs (Intel Xeon).", "Our DFT code, r²SCAN+rVV10 single point (12 atoms, 3×3×3 k-mesh): 11 s on 4 vCPUs (Intel Xeon).", "Our DFT code, r²SCAN+rVV10 relaxation, 2 runs (12 atoms): 13 s (120 k-points, 2 steps) and 19 s (36 k-points, 10 steps) on 16 vCPUs (Intel Xeon).", "Our DFT code, r²SCAN+rVV10 single point with band energies, 3 runs (12 atoms, 36 k-points): from 8 s (bands at 55 k-points) to 20 s (bands at 132 k-points) on 16 vCPUs (Intel Xeon), summing to 38 s.", "Our DFT code, r²SCAN+rVV10+SOC single point with band energies, 2 runs (12 atoms, 3×3×3 k-mesh): 14 s (bands at 14 k-points) and 33 s (with a search for the band edges over many further k-points) on 16 vCPUs (Intel Xeon).", "Together these used 37 vCPU-minutes."]}}